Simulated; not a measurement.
{"formula": "CrCmO3", "space_group": "Pnma", "property": "magnetic ordering temperature, exchange couplings and magnons", "method": {"name": "r²SCAN linear response, with a classical Monte Carlo", "program": "The DFT code and UppASD 6.0.2", "known_error": "On insulators it came within a fifth of the measured ordering temperature for 10 of 16 in our first test, but within a quarter for only 3 of 11 in a second, where it gave 0.5 to 5 times the measured one."}, "notes": ["These values belong to the calculated collinear order, which may well not be the real one, and another order would have others.", "The spins are turned slightly, with all the electrons free to relax, and the energy is mapped on E = −Σ J e·e over pairs of unit vectors, so a positive J favours parallel spins.", "The response is on a k-mesh of 96 points, with 212 empty bands and a smearing of 0.05 eV.", "The response leaves out the U with which the crystal was relaxed.", "The Curie–Weiss temperature is much rougher than an ordering temperature, and can have the wrong sign where couplings compete.", "For Cr, Mn, Fe and Ni, r²SCAN's couplings are about 1.1 to 1.7 times too strong (judging by Alaei et al., arXiv:2504.15764). Classical spins order too low, which partly hides that in the temperature.", "The remaining notes are on the crystal's structure and ground state.", "Nearly all the compounds of Cm from which the hull is built are copies of like elements' compounds, so a missing competing phase is likelier than usual.", "In our tests on oxides, the gap in r²SCAN with a U missed measured ones by 0.5 eV on average, and was about as often too wide as too narrow.", "With spin–orbit coupling a gap in r²SCAN+U is usually too narrow, so it needn't be nearer the real one than the gap without.", "r²SCAN+U can choose the wrong magnetic order, or give one to a crystal that really has none."], "caution": "Some of these results are doubtful; see the notes after them.", "values": {"neel_temperature_K": null}, "structure": {"cell": {"a": 5.537, "b": 7.691, "c": 5.389}, "sites": [["Cr", "4a", 0, 0, 0], ["Cm", "4c", 0.052, 0.25, 0.4874], ["O", "4c", 0.4772, 0.25, 0.5875], ["O", "8d", 0.2075, 0.5462, 0.7057]], "relaxed_in": "r²SCAN+U (U = 1 eV on Cr)", "starting_structure": "a guess, made by putting other elements into another crystal's structure, with its cell estimated from like compounds, by learned potentials and a fit to DFT's volumes"}, "ground_state": {"method": "r²SCAN+U", "program": "dft", "energy_above_hull_meV_per_atom": 0, "magnetic_order": "antiferromagnetic"}, "notes_on_the_results": {"notes": ["Because of the f moments of Cm, none of the figures below is given as a value.", "In this calculation it is an insulator. Its spins are Cr 2.91 and Cm 6.96 μB, with what they induce around them. Spin–orbit coupling is left out, and the functional describes the f moments of Cm badly, so what follows may be far from the truth.", "The chief couplings in meV, each with the first atom's number of such neighbours and how their spins lie: Cr–Cm −11.0 (2 at 3.14 Å, half opposed), −7.1 (2 at 3.27 Å, half opposed), −4.3 (2 at 3.38 Å, half opposed), −2.0 (2 at 3.61 Å, half opposed); Cm–Cm −2.5 (2 at 3.77 Å, opposed); Cr–Cr −8.5 (2 at 3.85 Å, opposed), −8.8 (4 at 3.86 Å, opposed). They are chosen by strength, number and nearness, and the strongest left out is Cm–Cm −2.1 (2 at 3.89 Å, opposed).", "All of one atom's couplings add up to: Cr +53.4, Cm +14.1 meV. In such a sum each counts as positive where it favours this order. The model fades them out between 7 and 14 Å, and each sum is of the faded ones, though the chief couplings are given whole. Pairs that the crystal's symmetry relates have different couplings in this order, which no Heisenberg model on a rigid lattice would give. The couplings are therefore averaged for all but the magnons, and then add up to: Cr +51.0, Cm +11.7 meV. In the model, parallel spins lie 56 meV per spin above this order, with the structure held.", "Cooled in UppASD, the model ends in a spiral or canted state, 0.60 meV per spin below this order. That gain is 3.7% of the cooled state's energy. In that state the Cr–Cm pairs at 3.14 Å that are parallel in this order have a mean cosine of −0.26, and the Cr–Cm pairs at 3.14 Å that are opposed in this order have a mean cosine of −0.26.", "In a classical Monte Carlo (UppASD) the cooled state orders at 117 K, against 197 K in mean field. That state isn't the collinear order that was calculated. Couplings from small turns may not hold so far from the calculated order, so they suggest only that turning some spins would lower it. The Curie–Weiss temperature is −202 K for these classical spins.", "With the same couplings, quantum spins that all had one S would have mean-field and Curie–Weiss temperatures (S + 1)/S times as large as these classical ones. But the model's moments differ in size, and if the real spins do too, no such factor holds."]}, "run_times": {"this_property": ["r²SCAN single point (20 atoms, 72 k-points, spin-polarised, light settings): 36 s on 16 vCPUs (Intel Xeon).", "r²SCAN single point with exchange couplings (20 atoms, 96 k-points, spin-polarised): 27 min on 16 vCPUs (Intel Xeon).", "UppASD, classical Heisenberg Monte Carlo temperature scan with the model's ground state and spin waves (8 spins and 1,588 couplings per cell, supercells of some thousands of spins): 25 s on 16 vCPUs (Intel Xeon).", "Together these used 7.4 vCPU-hours."]}}